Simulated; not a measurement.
{"formula": "Nb2MoB6", "space_group": "P6/mmm", "property": "magnetic ground state among collinear orders", "method": {"name": "r²SCAN", "program": "dft", "known_error": "On metals with no moment on V to Ni or in an f shell in our tests, it told rightly whether a magnet has a net moment or is an antiferromagnet in 4 of 7, gave moments to 7 of 18 that have no magnetic order, and made weak magnets' moments several times too large. Its competing phases and elements may have used any of our builds. Put on one zero, their energies agreed within 0.13 meV per atom in nine of ten, but about one magnetic run in fifty ended in another state."}, "notes": ["The moments are spins alone, and a site's is that within a sphere whose radius is about 0.4 of its atom's shortest bond."], "caution": "Some of these results are doubtful; see the notes after them.", "values": {"magnetic_order": "antiferromagnetic", "kind_of_order_is_decided_in_this_method": false, "net_moment_μB_per_formula_unit": 0.0, "site_moments_μB": {"Mo": [0.34, -0.34]}, "list_of_orders": [{"order": "the ground state's order (spins opposed in 2/3 of the Mo–Mo pairs at 5.31 Å)", "energy_meV_per_magnetic_atom": -2.3}, {"order": "parallel spins", "energy_meV_per_magnetic_atom": 0}, {"order": "no moments", "energy_meV_per_magnetic_atom": 7.3}]}, "structure": {"cell": {"a": 5.314, "c": 3.343}, "sites": [["Nb", "2c", "1/3", "2/3", 0], ["Mo", "1a", 0, 0, 0], ["B", "6k", 0.3316, 0, 0.5]], "relaxed_in": "r²SCAN", "starting_structure": "a calculated one from the Alexandria database"}, "ground_state": {"method": "r²SCAN", "program": "dft", "energy_above_hull_meV_per_atom": 70}, "notes_on_the_results": {"notes": ["By their coarse meshes of k-points, the list's energies can be several meV off.", "The magnetic order is undecided, since the lowest states are too close to rank with confidence. One of them has a net moment of 0.4 μB per formula unit, and the values are for another. Spins are parallel out to 3.34 Å, and opposed in 2/3 of the Mo–Mo pairs at 5.31 Å and in 2/3 at 6.28 Å. The spins form alternating (100) layers, 4.6 Å apart. DFT often gives a metal weak moments that the real one lacks, so this one's may not be real.", "This is the lowest state found from five collinear starts. The list's distances and energies, per Mo, are from rougher runs with fewer k-points, on the structure relaxed from parallel spins. With the full k-points, and relaxed only where that promised a gain, this state lies 3.1 meV per Mo below parallel spins. Relaxing this order promised next to no gain, so its structure is the one to which the parallel start relaxed."]}}